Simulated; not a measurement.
{"formula": "Y2CrNiSi2C", "space_group": "Cm", "property": "Bader charges", "method": {"name": "r²SCAN, with Bader's analysis of the density", "program": "our DFT code", "known_error": "In our tests on over 100 crystals, our DFT code's and VASP's mean charges of an element differed by 0.01 e in the median, and by about 0.3 e at most, in perchlorates, where our DFT code's match a calculation with all the electrons."}, "notes": ["Sites are numbered by element in the order of the structure's list, and are given only where an element's atoms differ by 0.05 e or more.", "A Bader charge is not an oxidation state: in a salt it's usually smaller, and in an alloy it also counts how the atoms share the space.", "Our own script averages the atoms' charges, and gives any maximum of the density on a bond between two like atoms of a non-metal or metalloid to those atoms.", "Electrons between the atoms, as in an electride, count as an atom's unless the density has a maximum there.", "The remaining notes are on the crystal's structure and ground state.", "r²SCAN puts the magnetic metals Cr, Fe and Co too low in energy beside many of their compounds, so one that has been made can seem unstable, most of all where that element is among its competing phases.", "r²SCAN can give a metal moments that are too large, or that the real one lacks, and can choose the wrong order."], "caution": "The crystal's structure or ground state is in some doubt; see the notes after the results.", "structure": {"cell": {"a": 10.693, "b": 3.903, "c": 6.879, "beta": 128.99}, "sites": [["Y", "2a", 0, 0, 0], ["Y", "2a", 0.1269, 0, 0.5855], ["Cr", "2a", 0.363, 0, 0.2031], ["Ni", "2a", 0.7666, 0, 0.381], ["Si", "2a", 0.408, 0, 0.5925], ["Si", "2a", 0.7073, 0, 0.9806], ["C", "2a", 0.5583, 0, 0.2878]], "relaxed_in": "r²SCAN", "starting_structure": "a calculated one from the Open Quantum Materials Database"}, "values": {"mean_charges_e": {"Y": 1.72, "Cr": 0.57, "Ni": -0.41, "Si": -1.0, "C": -1.59}, "charges_of_unlike_sites_e": {"Si1": -0.86, "Si2": -1.15}, "mean_basin_volumes_Å3": {"Y": 14.7, "Cr": 12.0, "Ni": 14.3, "Si": 20.9, "C": 14.0}}, "ground_state": {"method": "r²SCAN", "program": "our DFT code", "energy_above_hull_meV_per_atom": 36, "magnetic_order": "ferromagnetic", "kind_of_order_is_decided_in_this_method": false}, "notes_on_the_results": {"notes": ["The remaining notes are on the crystal's structure and ground state.", "The magnetic order is undecided, since the lowest states are too close to rank with confidence."]}, "run_times": {"this_property": ["Our DFT code, r²SCAN single point with Bader charges (7 atoms, 1,152 k-points, spin-polarised): 1.9 min on 16 vCPUs (AMD EPYC)."]}}